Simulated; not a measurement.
{"formula": "KFeIrP2", "space_group": "I-4m2", "property": "Bader charges", "method": {"name": "r²SCAN, with Bader's analysis of the density", "program": "our DFT code", "known_error": "In our tests on over 100 crystals, our DFT code's and VASP's mean charges of an element differed by 0.01 e in the median, and by about 0.3 e at most, in perchlorates, where our DFT code's match a calculation with all the electrons."}, "notes": ["A Bader charge is not an oxidation state: in a salt it's usually smaller, and in an alloy it also counts how the atoms share the space.", "Our own script averages the atoms' charges, and gives any maximum of the density on a bond between two like atoms of a non-metal or metalloid to those atoms.", "Electrons between the atoms, as in an electride, count as an atom's unless the density has a maximum there.", "The values leave out spin–orbit coupling.", "The remaining notes are on the crystal's structure and ground state.", "r²SCAN can give a metal moments that are too large, or that the real one lacks, and can choose the wrong order."], "caution": "The crystal's structure or ground state is in some doubt; see the notes after the results.", "structure": {"cell": {"a": 3.881, "c": 13.096}, "sites": [["K", "2a", 0, 0, 0], ["Fe", "2c", 0, 0.5, 0.25], ["Ir", "2d", 0, 0.5, 0.75], ["P", "4e", 0, 0, 0.3446]], "relaxed_in": "r²SCAN", "starting_structure": "a calculated one from the Alexandria database"}, "values": {"mean_charges_e": {"K": 0.8, "Fe": 0.6, "Ir": -0.48, "P": -0.46}, "mean_basin_volumes_Å3": {"K": 20.3, "Fe": 11.6, "Ir": 20.7, "P": 23.0}}, "ground_state": {"method": "r²SCAN", "program": "our DFT code", "energy_above_hull_meV_per_atom": 0, "magnetic_order": "antiferromagnetic"}, "notes_on_the_results": {"notes": ["The remaining notes are on the crystal's structure and ground state.", "The ground state's bands, in r²SCAN, touch or overlap only slightly, and that functional can close a real gap."]}, "run_times": {"this_property": ["Our DFT code, r²SCAN single point with Bader charges (10 atoms, 200 k-points, spin-polarised): 2.0 min on 4 vCPUs (Intel Xeon)."]}}